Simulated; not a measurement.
{"formula": "Rb2Sb2Se3S", "space_group": "P1", "property": "point defect", "of": {"defect": "Rb on Sb's site", "site": ["Sb", "1a", 0.7319, 0.2567, 0.4662]}, "method": {"name": "r²SCAN+rVV10 supercell at one k-point, searched from several starting structures in PBEsol, corrected for its size, and set against HSE06's band edges", "program": "VASP 6.6.1, with our DFT code for the band edges and the permittivity, and pydefect 0.10.1 for the correction"}, "notes": ["Charges from +2 to −2 were calculated, in a supercell of 48 atoms whose images lie 12.6 Å apart. There, at one mean-value k-point, away from Γ, VASP relaxed 16 defect structures with PBEsol, and then, with r²SCAN+rVV10, the best at each charge that the defect held. A relaxation stops, often at its first step in the second functional, once it is predicted to gain under 4 meV more in the first or 8 meV in the second, and that gain is counted. One that runs out of steps may have up to 50 meV left. The size correction (after Kumagai and Oba) uses a static permittivity of 5 to 32 by axis. Of two sites it is on the one that is lowest at a charge of −2, by 0.05 eV in PBEsol. Its other charges were started only there, and on another site its levels may differ.", "Only the nearest neighbours are listed, so longer bonds may be left out.", "The remaining notes are on the crystal's structure and ground state.", "The gap in r²SCAN+rVV10 is typically 20 to 30% too narrow, by our tests."], "caution": "Some of these results are doubtful; see the notes after them.", "structure": {"cell": {"a": 6.63, "b": 6.794, "c": 7.117, "alpha": 113.72, "beta": 106.92, "gamma": 93.58}, "sites": [["Rb", "1a", 0, 0, 0], ["Rb", "1a", 0.3137, 0.7146, 0.4805], ["Sb", "1a", 0.5668, 0.44, 0.9929], ["Sb", "1a", 0.7319, 0.2567, 0.4662], ["Se", "1a", 0.3674, 0.2346, 0.5242], ["Se", "1a", 0.8017, 0.6285, 0.4579], ["Se", "1a", 0.9313, 0.4637, 0.9297], ["S", "1a", 0.5105, 0.0928, 0.0101]], "relaxed_in": "r²SCAN+rVV10", "starting_structure": "a calculated one from the Open Quantum Materials Database"}, "values": {"stable_charges": null, "transition_levels": null, "formation_energy_with_fermi_level_at_valence_band_top_eV": null, "formation_energy_with_fermi_level_in_mid_gap_eV": null}, "ground_state": {"method": "r²SCAN+rVV10", "program": "our DFT code", "energy_above_hull_meV_per_atom": 21, "magnetic_order": "none"}, "notes_on_the_results": {"notes": ["The band edges are HSE06's, by our DFT code, 2.1 eV apart. Aligned by the mean electrostatic potential, HSE06's valence-band top lies 0.22 eV below r²SCAN+rVV10's, and its conduction-band bottom 0.28 eV above r²SCAN+rVV10's, whose gap is 1.64 eV with the supercell's settings. These values leave out spin–orbit coupling, which narrows the ground state's gap by 0.05 eV. Unless it is said below, a deep level stays put while those edges move, so its depth changes by that edge's shift.", "The defect's levels aren't settled, since at a charge of +2, +1 and 0 the whole cell rearranged. Started from the same rearrangement, the perfect supercell gains nothing that matters in PBEsol, so the rearrangement is the defect's own, and reaches too far for this cell.", "The study goes on without counting those runs of the defect, so none of the numbers below is settled. That leaves no calculated state at a charge of +2 and +1, though one there may be stable. It may lie far lower, so any formation energy below may be far too high, and any charge beyond those that were calculated is a guess. As the Fermi level rises through the gap, the defect's charge goes from 0 to −1, then −2. (0/−1) isn't settled: at a charge of 0, a state that holds its hole may be missing. (−1/−2) lies 1.30 eV above the valence-band top and 0.84 eV below the conduction-band bottom: its hole traps itself on a pair of Se that were 3.78 Å apart. That comes from the closed shell's own orbital, counted from the band edge, which avoids the self-interaction that spreads such a carrier. This level moves with that edge, so HSE06's shift is no part of its depth. It isn't known whether the defect can turn positive.", "At a charge of −2, it has 1 S at 3.12 Å, 5 Se at 3.21 to 3.71 Å and 1 Rb at 3.75 Å, where Sb had 3 Se at 2.57 to 2.85 Å and 1 S at 2.84 Å, and lies 0.6 Å off the site. At a charge of −1 the defect has the trapped hole. It is shared by two Se, which close from 3.78 to 3.08 Å and hold 41% and 38% of its orbital.", "Formation energy, not settled: 0.92 eV with the Fermi level in mid-gap (1.77 eV or less at the valence-band top and −0.99 eV at the conduction-band bottom), under the conditions of growth that favour the defect most, with chemical potentials, counted from the elements at 0 K, of −2.12 eV for Rb and −0.41 eV for Sb, in equilibrium with solid RbSbS₂ from the Materials Project and solid Rb₃SbS₄ from the Materials Project. Under the conditions that favour it least, it costs 0.56 eV more. Where the energy is below zero, the defect would form until it had moved the Fermi level. These energies put the crystal 21 meV per atom above its competing phases of other formulas, which is within the functional's error, so it is taken as level with them, which narrows the chemical potentials' range or fixes them.", "At a charge of −1 the defect can capture an electron from the conduction-band bottom, which frees 0.84 eV. Its luminescence isn't settled, since its levels aren't, so these numbers are only for information. The atoms then move, by 9.7 amu^½ Å in mass-weighted distance, and give 0.82 eV to phonons, so the emission peaks at 0.02 eV. Of that relaxation, 0.18 eV is the correction for the cell's size, mostly for the ions' polarisation beyond it. The motion and its forces are only those within the cell. By the forces that set off that motion, the phonons' mean energy is 16 meV, and so the Huang–Rhys factor is 50. That makes the band 0.27 eV wide at half its height in the cold, and 0.49 eV at 300 K. The two states' parabolas cross 0.00 eV up, which is the classical barrier to capture without light. Any error in HSE06's gap passes into these energies.", "At a charge of +2, +1 and 0 at least one starting structure didn't settle, or rearranged the whole cell, and is left out.", "These further numbers aren't settled. States at a charge of +2, +1 and 0 aren't counted, since the whole cell rearranged. If they are counted, then by r²SCAN+rVV10's own states, at +2, +1, 0, −1 and −2, without the trapped one, (+2/0) lies 0.52 eV above the valence-band top, (0/−2) lies 0.98 eV above the valence-band top, the metastable (0/−1) lies 1.04 eV above the valence-band top and the uncounted state at a charge of +1 misses being stable by 0.11 eV."], "on_the_method": {"known_error": "This sort of defect wasn't checked systematically, but donors' levels deeper than 0.1 eV were 0.4 eV from measured ones on average, and anion vacancies' 0.6 eV; formation energies were 0.5 eV off for Schottky and Frenkel pairs, nearly all in halides, and a like calculation of neutral oxygen vacancies was 0.8 eV off."}}, "run_times": {"this_property": ["Our DFT code, r²SCAN single point (8 atoms, 36 k-points): 9 s on 4 vCPUs (Intel Xeon).", "Our DFT code, r²SCAN single point (8 atoms, 150 k-points): 10 s on 16 vCPUs (Intel Xeon).", "Our DFT code, r²SCAN single point with band energies (8 atoms, 36 k-points, bands at 155 k-points): 17 s on 16 vCPUs (Intel Xeon).", "Our DFT code, r²SCAN single point with band energies, 4 runs (8 atoms): from 15 s (36 k-points, bands at 15 k-points) to 26 s (36 k-points, bands at 80 k-points) on 4 vCPUs (Intel Xeon), summing to 81 s.", "Our DFT code, HSE06 single point with band energies (8 atoms, 48 k-points, bands at 3 k-points): 3.4 min on 16 vCPUs (Intel Xeon).", "Our DFT code, r²SCAN DFPT Γ-point phonons, permittivity and Born charges with their ground state (8 atoms, 4×4×4 k-mesh, further k-points of its own for the field's response): 54 s on 16 vCPUs (AMD EPYC).", "pydefect, finite-size charge corrections, 25 runs: 1 to 2 s each on 4 vCPUs (AMD EPYC), summing to 44 s.", "Its runs, timed or not, include those on the perfect crystal, and any on an element, but not those behind its hull of competing phases."]}}